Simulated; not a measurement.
{"formula": "GaSnAsO6", "space_group": "P-31c", "property": "orbital make-up of the electronic states", "method": {"name": "r²SCAN, with Löwdin's projections of the states", "program": "our DFT code", "known_error": "In our tests on 61 crystals, our DFT code and VASP agreed within 0.05 eV on a centre and 1 point on a share nine times in ten, but another choice of orbitals often changes a share by 10 to 60% of itself, and typically moves a centre by 0.1 eV, or by 0.3 for an early metal's d and 0.7 for a metal's p."}, "notes": ["Our DFT code projects the states on free atoms' orbitals, made orthogonal by Löwdin's method, and our own script averages over energy, so counts and shares are approximate.", "A shell's centre is the mean energy of the middle 80% of its filled states, over all its element's atoms, and its marks are the means around their 10% and 90% points. Its count includes its share of the bonds, so a formally empty shell has one too.", "What a shell has below the lowest energy that is counted, as in the 2s bands of N, O and F, is left out, so its count can be short.", "Energies are from the valence-band top, and states are counted down to −12 eV, or −17 for Ga 4s, Sn 5s and As 4s. A shell may have gaps between its marks, so its centre is a mean and needn't be a level. Weight in a distant band can pull a mark far out, and the centre too.", "The shares of the highest filled and the lowest empty state are means over any states that are degenerate with them. Those within 0.3 eV can differ, since a flatter band nearby can outweigh that state.", "The rest of the states lies in shells that aren't named, such as most elements' outer s, or in no orbital, as between the atoms.", "These states are calculated without spin–orbit coupling, which would split Sn 5p.", "The remaining notes are on the crystal's structure and ground state.", "The gap of an oxide of Zn, Cd, In or tetravalent Sn in r²SCAN is often half the real one."], "values": {"filled_shells": {"Ga 4s": {"electrons_per_atom": 0.5, "centre_eV": -5.98, "lower_mark_eV": -7.8, "upper_mark_eV": -4.3}, "Ga 4p": {"electrons_per_atom": 0.7, "centre_eV": -3.8, "lower_mark_eV": -6.1, "upper_mark_eV": -1.9}, "Sn 5s": {"electrons_per_atom": 0.7, "centre_eV": -6.93, "lower_mark_eV": -9.4, "upper_mark_eV": -3.7}, "Sn 5p": {"electrons_per_atom": 0.9, "centre_eV": -4.43, "lower_mark_eV": -7.5, "upper_mark_eV": -2.3}, "As 4s": {"electrons_per_atom": 0.7, "centre_eV": -9.48, "lower_mark_eV": -10.2, "upper_mark_eV": -7.3}, "As 4p": {"electrons_per_atom": 1.1, "centre_eV": -5.4, "lower_mark_eV": -7.0, "upper_mark_eV": -3.3}, "O 2p": {"electrons_per_atom": 5.0, "centre_eV": -2.67, "lower_mark_eV": -6.4, "upper_mark_eV": -0.4}}, "shares_within_0.3_eV_of_the_valence_band_top_percent": {"O 2p": 98, "the rest": 1}, "shares_within_0.3_eV_of_the_conduction_band_bottom_percent": {"Sn 5s": 33, "As 4s": 15, "O 2p": 14, "Ga 4s": 9, "the rest": 28}, "shares_of_the_highest_filled_state_percent": {"O 2p": 99, "the rest": 1}, "shares_of_the_lowest_empty_state_percent": {"Sn 5s": 35, "As 4s": 15, "Ga 4s": 10, "O 2p": 9, "the rest": 30}}, "structure": {"cell": {"a": 4.902, "c": 8.804}, "sites": [["Ga", "2c", "1/3", "2/3", 0.25], ["Sn", "2b", 0, 0, 0], ["As", "2d", "2/3", "1/3", 0.25], ["O", "12i", 0.0189, 0.3615, 0.6336]], "relaxed_in": "r²SCAN", "starting_structure": "a calculated one from the Alexandria database"}, "ground_state": {"method": "r²SCAN", "program": "our DFT code", "energy_above_hull_meV_per_atom": 31, "magnetic_order": "none"}, "run_times": {"this_property": ["Our DFT code, r²SCAN single point with density of states (18 atoms, 108 k-points, 1,183-point k-mesh for the density of states): 14 s on 16 vCPUs (AMD EPYC)."]}}